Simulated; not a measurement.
{"formula": "Ca2CoSi", "space_group": "R3m", "property": "Bader charges", "method": {"name": "r²SCAN+rVV10, with Bader's analysis of the density", "program": "our DFT code", "known_error": "In our tests on over 100 crystals, our DFT code's and VASP's mean charges of an element differed by 0.01 e in the median, and by about 0.3 e at most, in perchlorates, where our DFT code's match a calculation with all the electrons."}, "notes": ["Sites are numbered by element in the order of the structure's list, and are given only where an element's atoms differ by 0.05 e or more.", "A Bader charge is not an oxidation state: in a salt it's usually smaller, and in an alloy it also counts how the atoms share the space.", "Our own script averages the atoms' charges, and gives any maximum of the density on a bond between two like atoms of a non-metal or metalloid to those atoms.", "Electrons between the atoms, as in an electride, count as an atom's unless the density has a maximum there.", "The remaining notes are on the crystal's structure and ground state.", "r²SCAN puts the magnetic metals Cr, Fe and Co too low in energy beside many of their compounds, so one that has been made can seem unstable, most of all where that element is among its competing phases."], "caution": "The crystal's structure or ground state is in some doubt; see the notes after the results.", "structure": {"cell": {"a": 3.949, "c": 22.751}, "sites": [["Ca", "3a", 0, 0, 0], ["Ca", "3a", 0, 0, 0.1737], ["Co", "3a", 0, 0, 0.4203], ["Si", "3a", 0, 0, 0.7536]], "relaxed_in": "r²SCAN+rVV10", "starting_structure": "a calculated one from the Alexandria database"}, "values": {"mean_charges_e": {"Ca": 1.01, "Co": -1.25, "Si": -0.77}, "charges_of_unlike_sites_e": {"Ca1": 1.11, "Ca2": 0.92}, "mean_basin_volumes_Å3": {"Ca": 25.4, "Co": 26.7, "Si": 24.9}}, "ground_state": {"method": "r²SCAN+rVV10", "program": "our DFT code", "energy_above_hull_meV_per_atom": 159, "magnetic_order": "antiferromagnetic"}, "notes_on_the_results": {"notes": ["The remaining notes are on the crystal's structure and ground state.", "Only some starts reach its moments, and DFT often gives such a metal moments that the real one lacks, so this one's may not be real.", "In its magnetic order, a distortion strains the crystal by up to 0.3%, which is averaged out in the structure that is given."]}, "run_times": {"this_property": ["Our DFT code, r²SCAN+rVV10 single point with Bader charges, 2 runs (8 atoms, 1,350 k-points, spin-polarised): 2.3 to 3.8 min each on 16 vCPUs (AMD EPYC)."]}}